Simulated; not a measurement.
{"formula": "CrPd3", "space_group": "I4/mmm", "property": "plasma frequency and Fermi velocity", "method": {"name": "r²SCAN", "program": "The DFT code and BoltzTraP2 26.3.1", "known_error": "In our tests on 28 metals, its plasma frequencies missed the measured ones by 13% in the median and were mostly too high, most of all in the magnets Fe and FeSn, at 1.7 and 2.6 times the measured."}, "notes": ["BoltzTraP2 interpolated the bands from 7488 irreducible k-points. The sums over the Fermi surface are at 300 K, without spin–orbit coupling, averaged over magnetic domains. The plasma frequency is Drude's, unscreened. All electrons are taken to have one mean free path λ, which isn't calculated. Correlations that make electrons heavier are left out.", "These are the figures of the magnetic order that is given, and can change much with that order.", "The remaining notes are on the crystal's structure and ground state.", "r²SCAN puts the magnetic metals Cr, Fe and Co too low in energy beside many of their compounds, so one that has been made can seem unstable, most of all where that element is among its competing phases.", "r²SCAN can give a metal moments that are too large, or that the real one lacks, and can choose the wrong order."], "structure": {"cell": {"a": 3.887, "c": 15.626}, "sites": [["Cr", "4e", 0, 0, 0.1252], ["Pd", "4c", 0, 0.5, 0], ["Pd", "4d", 0, 0.5, 0.25], ["Pd", "4e", 0, 0, 0.3752]], "relaxed_in": "r²SCAN", "starting_structure": "a guess, made by putting other elements into another crystal's structure, and relaxing or resizing it with learned potentials"}, "values": {"plasma_frequency_eV": 3.75, "rms_fermi_velocity_1e5_m_per_s": 2.52, "resistivity_times_mean_free_path_1e-16_ohm_m2": 10.1, "lowest_plasma_frequency_eV": 3.49, "highest_plasma_frequency_eV": 3.88, "resistivity_times_mean_free_path_along_best_axis_1e-16_ohm_m2": 9.38, "resistivity_times_mean_free_path_along_worst_axis_1e-16_ohm_m2": 12.0}, "ground_state": {"method": "r²SCAN", "program": "dft", "energy_above_hull_meV_per_atom": 7, "magnetic_order": "antiferromagnetic"}, "notes_on_the_results": {"notes": ["The plasma frequency is 3.88 eV in the ab plane and 3.49 along c, with a root mean square of 3.75. On their own k-mesh, these sums have 1.26 states per eV and atom at the Fermi level.", "The resistivity times λ is 9.38 × 10⁻¹⁶ Ω m² in the ab plane and 12.0 along c, with a harmonic mean of 10.1.", "The remaining notes are on the crystal's structure and ground state.", "The crystal lies 7 meV per atom above another structure of this formula, one from the Materials Project in space group Pm-3m."]}, "run_times": {"this_property": ["r²SCAN single point with band energies, 55 runs (16 atoms, 400 k-points, spin-polarised): from 48 s (bands at 62 k-points) to 1.7 min (bands at 262 k-points) on 16 vCPUs (AMD EPYC), summing to 69 min.", "BoltzTraP2, band interpolation and Boltzmann transport, 5 runs (16 atoms, 36 bands): from 9 s (62 irreducible k-points) to 50 s (2,621 irreducible k-points) on 4 vCPUs (Intel Xeon), summing to 1.7 min.", "BoltzTraP2, band interpolation and Boltzmann transport (16 atoms, 34 bands, 7,488 irreducible k-points): 3.8 min on 32 vCPUs (AMD EPYC).", "Together these used 20 vCPU-hours."]}}